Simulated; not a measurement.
{"formula": "NaSr3NbO6", "space_group": "R-3c", "property": "spin–orbit splittings at the band edges", "method": {"name": "r²SCAN with spin–orbit coupling", "program": "dft", "known_error": "In our tests on 11 semiconductors with no atom heavier than tellurium, r²SCAN's split-off energies were typically 5% under the measured ones (in Carrier and Wei, arXiv:cond-mat/0403409), while its gaps are usually too narrow, and its spin splittings have had only one test against measurement (Sakano et al., arXiv:1205.3005)."}, "notes": ["The bands, and so the gap, were made self-consistent with spin–orbit coupling, with no atom moved.", "The crystal has an inversion, which with time reversal keeps every level twofold, so no band's spins are split.", "Coordinates of k are in the reciprocal axes of the conventional cell.", "The remaining notes are on the crystal's structure and ground state.", "In a wide-gap oxide of Ti, V, Nb, Ta, Mo or W, the gap in r²SCAN is typically 0 to 15% below the measured edge of absorption, by our tests."], "values": {"r²SCAN_gap_without_the_coupling_eV": 3.9, "r²SCAN_gap_with_the_coupling_eV": 3.88, "valence_top_at": "zone-boundary point k = (0.5, 0.5, 0)", "conduction_bottom_at": "Γ", "valence_spin_splitting_meV": 0, "valence_spin_splitting_coefficient_α_eV_Å": 0, "conduction_spin_splitting_meV": 0, "conduction_spin_splitting_coefficient_α_eV_Å": 0}, "structure": {"cell": {"a": 9.781, "c": 11.579}, "sites": [["Na", "6a", 0, 0, 0.25], ["Sr", "18e", 0.3522, 0, 0.25], ["Nb", "6b", 0, 0, 0], ["O", "36f", 0.0256, 0.1792, 0.4004]], "relaxed_in": "r²SCAN", "starting_structure": "a calculated one from the Materials Project"}, "ground_state": {"method": "r²SCAN", "program": "dft", "energy_above_hull_meV_per_atom": 0, "magnetic_order": "none"}, "notes_on_the_results": {"notes": ["Without the coupling, neither edge is a threefold level that lies clear of the other bands, so no split-off energy is given."]}, "run_times": {"this_property": ["r²SCAN+SOC single point with band energies (22 atoms, 32 k-points, with a search for the band edges over many further k-points): 18 s on 16 vCPUs (AMD EPYC)."]}}